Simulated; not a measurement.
{"formula": "NaNO2", "space_group": "Imm2", "property": "Bader charges", "method": {"name": "r²SCAN, with Bader's analysis of the density", "program": "our DFT code", "known_error": "In our tests on over 100 crystals, our DFT code's and VASP's mean charges of an element differed by 0.01 e in the median, and by about 0.3 e at most, in perchlorates, where our DFT code's match a calculation with all the electrons."}, "notes": ["A Bader charge is not an oxidation state: in a salt it's usually smaller, and in an alloy it also counts how the atoms share the space.", "Our own script averages the atoms' charges, and gives any maximum of the density on a bond between two like atoms of a non-metal or metalloid to those atoms.", "The remaining notes are on the crystal's structure and ground state.", "The gap in r²SCAN is typically 20 to 30% too narrow, by our tests."], "structure": {"cell": {"a": 3.489, "b": 5.388, "c": 5.515}, "sites": [["Na", "2a", 0, 0, 0], ["N", "2a", 0, 0, 0.464], ["O", "4d", 0, 0.196, 0.5876]], "relaxed_in": "r²SCAN", "starting_structure": "a measured one from the Crystallography Open Database"}, "values": {"mean_charges_e": {"Na": 0.89, "N": 0.49, "O": -0.69}, "mean_basin_volumes_Å3": {"Na": 8.6, "N": 11.1, "O": 16.1}}, "ground_state": {"method": "r²SCAN", "program": "our DFT code", "energy_above_hull_meV_per_atom": 29, "magnetic_order": "none"}, "run_times": {"this_property": ["Our DFT code, r²SCAN single point with Bader charges (4 atoms, 768 k-points): 5 s on 4 vCPUs (AMD EPYC)."]}}